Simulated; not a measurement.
{"subject": "Diffusion of one Ag adatom on Mo(110) under 1.5% of biaxial compression", "series": ["Adatoms on Mo(110) under 1.5% of biaxial compression, in which the adatom changes", "Ag adatoms on Mo(110), under strain, in which the biaxial strain changes"], "substrate": "The cell has Mo₆₄ and one adatom, in 10.73 × 10.73 Å at 109°, and is 22.2 Å high. It was cut from the bcc crystal (a = 3.143 Å in r²SCAN+rVV10), with close-packed rows along x, and its lowest 32 atoms are held. The clean slab was relaxed in each semilocal method, also from one random shake, which found nothing lower by over 0.02 eV. No other reconstruction was tried, whatever the real face does.", "method": {"r²SCAN+rVV10": "Plane-wave PAW in the DFT code, with a cutoff of 450 eV (the middle of a smooth one), 3 × 3 k-points centred on Γ, Gaussian smearing of 0.15 eV extrapolated to zero, and a dipole correction. Sites and saddles were run without spin, unless a test of each found a lower magnetic state. Each site and saddle is converged to 0.03 eV/Å on DFT's own forces, and each saddle's DFT curvature along its path is negative or nearly zero, unless a doubt says otherwise. Forces had an SCF tolerance of 1e-6 eV an atom, which is looser than the default. Each energy had the default, and the program's search for lower electronic states.", "PBEsol": "Converged in the same way at its own lattice constant (-0.4%), with a cutoff of 420 eV. Its points began at r²SCAN+rVV10's, and it had no search of its own for other sites or paths.", "RPBE": "Converged in the same way at its own lattice constant (+1.0%), with a cutoff of 420 eV. Its points began at r²SCAN+rVV10's, and it had no search of its own for other sites or paths.", "search": "The learned potential PET-MAD-S v1.6.0 and then PET-OMat-S v1.0.0, corrected to this case's 10 r²SCAN+rVV10 points, proposed the structures. From 6 unlike places it found 1 site and traced 2 paths between sites, and 4 exchanges with one surface atom, of which DFT followed the lowest if it came within about 0.6 eV of the hops. Every energy here is DFT's, but which sites a saddle joins, and the stability of each point in other directions, rest on that corrected potential. An exchange that DFT didn't follow can still end far below the adatom's lowest site.", "left_out": "The energies have no zero-point or thermal part, and no spin–orbit coupling. The cell is neutral, and the surface has no defects but those named."}, "known_errors": ["No measurement on a strained, capped, alloyed or partly covered metal was compared. Against 87 measured barriers on flat faces, mostly of metals, r²SCAN+rVV10's median error is 26% (0.08 eV), more often too high than too low, which misses our mark of 20%. Between cases that share an adatom or a substrate and differ by over 0.1 eV, it has the right order in 169 of 186 pairs, with a mean error of 47% of the mean difference. The measurements have errors too, and those of different laboratories sometimes differ severalfold. On the 67 that all three have, the median errors are 25% in r²SCAN+rVV10, 26% in PBEsol and 19% in RPBE.", "Against 26 measured adsorption energies of metal atoms, nearly all on metals, r²SCAN+rVV10's median error is 26% (0.53 eV; always guessing the measured median gives 15%), and it binds too strongly in 21. That misses our mark of 10%.", "A harder search from other starts, begun on another potential, was made for 24 random cases of this sort. It changed none of 31 barriers by over 0.03 eV, and 2 more had a value in only one of the searches. Rearranged structures are only met by chance, and it met one over 0.1 eV below the usual search's lowest in 1 of those cases. In one its lowest site was 1.6 eV (20%) higher.", "In 15 random cases on flat metals, two more layers with a finer k-mesh and more vacuum changed barriers by a mean of 0.01 eV (2% of their mean size) and at most 0.03 eV, and adsorption energies by a mean of 0.04 eV (1% or less of their mean size) and at most 0.14 eV. In 1 case the larger cell gave no barrier. In one more the two cells' lowest sites were unlike structures, 2.8 eV apart.", "In 11 random cases on flat metals, a wider cell changed barriers by a mean of 0.01 eV (3% of their mean size) and at most 0.07 eV, and adsorption energies by a mean of 0.04 eV (1% of their mean size) and at most 0.11 eV. In one more the two cells' lowest sites were unlike structures, 1.1 eV apart."], "meanings": "An adsorption energy is from the clean slab and the free atom, and is negative where the atom binds. A barrier for hopping is the highest saddle on the lowest route that was found from the adatom's lowest site to a copy of it, less that site's energy. A structure counts as rearranged, and not as a site, if an atom of the slab has left its place, or if the adatom lies over 2 Å below where it would touch the slab from above (by covalent radii).", "energies_eV": {"barrier for hopping, in the easiest direction": {"r²SCAN+rVV10": 0.181, "PBEsol": 0.185, "RPBE": 0.134}, "adsorption energy": {"r²SCAN+rVV10": -3.084, "PBEsol": -3.044, "RPBE": -2.259}}, "agreement_between_methods": ["The barrier for hopping spans 0.051 eV among these 3 methods, or 31% of their mean size.", "The adsorption energy spans 0.825 eV among these 3 methods, or 30% of their mean size.", "They agree on the sign of each energy that more than one of them gives."], "rates_per_second": {"about": "At 25, 100, 250 and 400 °C, for crossing one copy of that saddle from the site that its barrier counts from, by transition-state theory with no tunnelling or recrossing. Every method takes r²SCAN+rVV10's prefactors, which treat the adatom alone, on a held slab, as a quantum harmonic oscillator. The prefactors haven't been checked against measurements, and an error of 0.1 eV in a barrier changes a rate 49-fold at 25 °C and 5.6-fold at 400 °C.", "hopping, in the easiest direction": {"prefactor": "7.1e11, 7.1e11, 7.1e11, 7.1e11 (from vibrations of 0.7, 2.1 and 3.9 THz at the site, and 1.9 and 4.0 THz across the saddle)", "note": "The barrier is under 3 kT from 250 °C in RPBE. The motion is then no longer by separate hops, and the rate is only a scale.", "r²SCAN+rVV10": "6.2e8, 2.6e9, 1.3e10, 3.1e10", "PBEsol": "5.3e8, 2.3e9, 1.2e10, 2.9e10", "RPBE": "3.9e9, 1.1e10, 3.6e10, 7.1e10", "fastest_over_slowest": "7.3, 4.9, 3.1, 2.4"}}, "routes_in_r²SCAN+rVV10": {"barrier for hopping, in the easiest direction": "Routes of this height span the whole plane. On the corrected potential one of them has 1 move, of 2.7 Å, and advances by (2.7, 0.0) Å."}, "sites_and_saddles_in_r²SCAN+rVV10": {"lowest site": {"place": "a long bridge (the lattice's own site)", "nearest_neighbours_A": "2 Mo at 2.74, 1 Mo at 3.07, 1 Mo at 3.09", "height_over_the_clean_slab's_outermost_atom_A": 2.21, "most_displaced_atom_of_the_slab": "Mo, by 0.04 Å", "adatom's_Bader_charge_e": -0.23, "adatom's_Hirshfeld_moment_muB": 0.0, "change_in_the_work_function_eV": -0.34, "atoms_around_the_adatom_A": "Ag 0.00 0.00 0.00; Mo 0.93 1.28 -2.23; Mo -0.90 -1.30 -2.23; Mo -1.77 1.25 -2.17; Mo 1.80 -1.27 -2.17; Mo -3.56 -1.27 -2.20; Mo 0.01 3.78 -2.20; Mo 0.01 -0.01 -4.39; Mo 3.59 1.25 -2.20; Mo 0.01 -3.80 -2.21"}, "saddle of the hop": {"energy_over_the_lowest_site_eV": 0.181, "place": "a short bridge", "nearest_neighbours_A": "1 Mo at 2.70, 1 Mo at 2.71", "height_over_the_clean_slab's_outermost_atom_A": 2.3, "most_displaced_atom_of_the_slab": "Mo, by 0.05 Å", "adatom's_Bader_charge_e": -0.2, "adatom's_Hirshfeld_moment_muB": 0.0, "change_in_the_work_function_eV": -0.37, "adatom's_rough_share_of_the_motion_along_the_path": 0.99, "atoms_around_the_adatom_A": "Ag 0.00 0.00 0.00; Mo 1.38 -0.01 -2.32; Mo -1.39 0.02 -2.32; Mo -0.44 -2.51 -2.28; Mo 0.43 2.51 -2.28; Mo 2.23 -2.53 -2.29; Mo -2.24 2.54 -2.29"}}, "clean_surface": {"work_function_eV": {"r²SCAN+rVV10": 4.82, "PBEsol": 4.78, "RPBE": 4.5}, "top_layer's_d_band_centre_from_the_Fermi_level_eV": {"r²SCAN+rVV10": {"Mo": -0.24}}}, "free_atom": {"moment_muB": {"r²SCAN+rVV10": 1.0, "PBEsol": 1.0, "RPBE": 1.0}}, "run_times": ["r²SCAN+rVV10 relaxation of a bulk metal in the DFT code (1 atoms): 9 s on 8 vCPUs (AMD EPYC).", "r²SCAN+rVV10 relaxation of a clean slab (64 atoms): 350 s on 16 vCPUs (AMD EPYC).", "search for sites and paths on the learned potential PET-MAD-S v1.6.0 (65 atoms): 171 s on 8 vCPUs (AMD EPYC).", "r²SCAN+rVV10 single points that steer the search in the DFT code, 2 runs (65 atoms): 9 to 15 s each on one H100.", "search for sites and paths on the learned potential PET-OMat-S v1.0.0, corrected to the DFT points so far, 2 runs (65 atoms): 95 to 293 s each on 8 vCPUs (AMD EPYC, Intel Xeon).", "r²SCAN+rVV10 points that settle a minimum, and its search for lower states, in the DFT code (65 atoms): 39 s on one H100.", "r²SCAN+rVV10 points that settle a saddle, and its search for lower states, in the DFT code (65 atoms): 39 s on one H100.", "r²SCAN+rVV10 single point of a clean slab, with the search for lower states, in the DFT code (64 atoms): 348 s on 16 vCPUs (AMD EPYC).", "r²SCAN+rVV10 states of a free atom in the DFT code (1 atoms): 28 s on 8 vCPUs (AMD EPYC).", "r²SCAN+rVV10 single points for the adatom's vibrations in the DFT code, 2 runs (65 atoms): 20 to 22 s each on one H100.", "PBEsol relaxation of a bulk metal in the DFT code (1 atoms): 7 s on 8 vCPUs (AMD EPYC).", "PBEsol relaxation of a clean slab, 2 runs (64 atoms): 42 to 291 s each on 16 vCPUs (AMD EPYC, Intel Xeon).", "PBEsol single point of a clean slab, with the search for lower states, in the DFT code (64 atoms): 286 s on 16 vCPUs (AMD EPYC).", "PBEsol states of a free atom in the DFT code (1 atoms): 9 s on 8 vCPUs (AMD EPYC).", "PBEsol points that settle a minimum, and its search for lower states, in the DFT code (65 atoms): 30 s on one H100.", "PBEsol points that settle a saddle, and its search for lower states, in the DFT code (65 atoms): 27 s on one H100.", "RPBE relaxation of a bulk metal in the DFT code (1 atoms): 7 s on 8 vCPUs (AMD EPYC).", "RPBE relaxation of a clean slab, 2 runs (64 atoms): 47 to 300 s each on 16 vCPUs (AMD EPYC, Intel Xeon).", "RPBE single point of a clean slab, with the search for lower states, in the DFT code (64 atoms): 349 s on 16 vCPUs (AMD EPYC).", "RPBE states of a free atom in the DFT code (1 atoms): 10 s on 8 vCPUs (AMD EPYC).", "RPBE points that settle a minimum, and its search for lower states, in the DFT code (65 atoms): 29 s on one H100.", "RPBE points that settle a saddle, and its search for lower states, in the DFT code (65 atoms): 35 s on one H100."]}